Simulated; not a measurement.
{"formula": "RbNa2AuO2", "space_group": "Pnnm", "property": "large polarons", "method": {"name": "r²SCAN, by Fröhlich's model and Feynman's solution of it, from the band masses, the Born charges and the vibrations at Γ", "program": "dft", "known_error": "In our tests on six simple semiconductors and halides, the electrons' coupling lay within 20% of the value that follows from measurements in five (listed by Devreese, arXiv:cond-mat/0004497) and was half of it in CuCl (whose measured phonon we took from memory), and holes, edges of d or f bands and compounds of Pb, Bi or Po weren't tested."}, "notes": ["Spin–orbit coupling is left out. Where an edge is made of the levels of Au, other than s levels, it can change that carrier's mass severalfold, and the other values change with the mass.", "Masses are in electron masses, at the polar phonons' energy from each band edge, and α is the Fröhlich coupling. The model leaves out short-range forces, which can trap a carrier whatever its α.", "Here k is in the reciprocal vectors of the cell that is given.", "The remaining notes are on the crystal's structure and ground state.", "In our tests on compounds of Rh, Ir, Pd, Pt or Au with oxygen or a halogen, the gap in r²SCAN was typically 30 to 50% narrower than HSE06's, which may itself be too wide.", "With spin–orbit coupling a gap in r²SCAN is usually too narrow, so it needn't be nearer the real one than the gap without."], "caution": "Some of these results are doubtful; see the notes after them.", "structure": {"cell": {"a": 5.631, "b": 9.89, "c": 4.046}, "sites": [["Rb", "2a", 0, 0, 0], ["Na", "4g", 0.4334, 0.2267, 0], ["Au", "2c", 0, 0.5, 0], ["O", "4g", 0.2249, 0.658, 0]], "relaxed_in": "r²SCAN", "starting_structure": "a measured one from the Crystallography Open Database"}, "values": {"electron_frohlich_coupling": null, "electron_polaron_binding_meV": null, "electron_polaron_mass_m_e": null, "hole_frohlich_coupling": null, "hole_polaron_binding_meV": null, "hole_polaron_mass_m_e": null, "mean_longitudinal_polar_phonon_meV": 24}, "ground_state": {"method": "r²SCAN", "program": "dft", "energy_above_hull_meV_per_atom": 0, "magnetic_order": "none"}, "notes_on_the_results": {"notes": ["ε∞ is 3.37 and ε₀ is 9.79, and 1/ε∞ − 1/ε₀, as a mean over directions, is 0.187. The longitudinal polar modes that screen most lie between 7 and 76 meV. One mean stands for them only roughly.", "Electrons, at a point near k = (0, 0, 0.47): the conductivity mass is 0.71, and α uses ⟨√m⟩² = 0.95. Summed over the polar modes, α is 4.94, and with a mean phonon of 23 meV the length √(ħ/2mω) is 13.1 Å. The polaron is bound by 125 meV, and its mass is 4.8. With the band's anisotropy, the coupling is taken to add to the polaron's mass as α = 5.97 would in a round band. By direction and band, the masses run from about 0.52 to 3.2 or more, so one mass stands for them only roughly. The polaron's mass is unsure, since at so strong a coupling it rises steeply with any error in α, and the carrier may trap itself. None of these numbers for the electrons counts as a value, since in r²SCAN another valley at a point near k = (0.19, 0, 0), or a flat stretch of the band, lies within 0.05 eV of their edge, and the model leaves that out.", "Holes, at the zone-boundary point k = (0, 0.5, 0.5): the conductivity mass is 5.6, and α uses ⟨√m⟩² = 6.4, over 2 bands. Summed over the polar modes, α is 12.69, and with a mean phonon of 23 meV the length √(ħ/2mω) is 5.1 Å. The polaron is bound by 466 meV, and its mass is 4100. With the band's anisotropy, the coupling is taken to add to the polaron's mass as α = 14.69 would in a round band. The bands' mixing, which is left out, would make the polaron heavier. By direction and band, the masses run from about 2.8 to 37 or more, so one mass stands for them only roughly. The polaron's binding and mass are unsure, since so strongly coupled a carrier may well trap itself and hop, which a large polaron's model doesn't describe. None of these numbers for the holes counts as a value, since in r²SCAN another valley at a point near k = (0.42, 0, 0), or a flat stretch of the band, lies within 0.05 eV of their edge, and the model leaves that out."]}, "run_times": {"this_property": ["r²SCAN DFPT Γ-point phonons, permittivity and Born charges with their ground state (12 atoms, 60 k-points, further k-points of its own for the field's response): 44 s on 16 vCPUs (AMD EPYC).", "r²SCAN single point with band energies (12 atoms, 40 k-points, bands at 106 k-points): 16 s on 16 vCPUs (AMD EPYC).", "r²SCAN single point with band energies, 7 runs (12 atoms, 40 k-points): from 7 s (bands at 1 k-point) to 13 s (bands at 56 k-points) on 4 vCPUs (AMD EPYC), summing to 62 s.", "Together these used 20 vCPU-minutes."]}}